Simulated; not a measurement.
{"formula": "Sr5Ca", "space_group": "Pmmn", "property": "plasma frequency and Fermi velocity", "method": {"name": "r²SCAN", "program": "The DFT code and BoltzTraP2 26.3.1", "known_error": "In our tests on 28 metals, its plasma frequencies missed the measured ones by 13% in the median and were mostly too high, most of all in the magnets Fe and FeSn, at 1.7 and 2.6 times the measured."}, "notes": ["BoltzTraP2 interpolated the bands from 1016 irreducible k-points. The sums over the Fermi surface are at 300 K, without spin–orbit coupling. The plasma frequency is Drude's, unscreened. All electrons are taken to have one mean free path λ, which isn't calculated. Correlations that make electrons heavier are left out.", "These are the figures of the magnetic order that is given, and can change much with that order."], "caution": "The crystal's structure or ground state is in some doubt; see the notes after the results.", "values": {"plasma_frequency_eV": 3.01, "rms_fermi_velocity_1e5_m_per_s": 4.66, "resistivity_times_mean_free_path_1e-16_ohm_m2": 27.6, "lowest_plasma_frequency_eV": 2.91, "highest_plasma_frequency_eV": 3.1, "resistivity_times_mean_free_path_along_best_axis_1e-16_ohm_m2": 26.5, "resistivity_times_mean_free_path_along_worst_axis_1e-16_ohm_m2": 29.7, "spin_polarisation_of_current_percent": 15}, "structure": {"origin_choice": 2, "cell": {"a": 5.962, "b": 12.838, "c": 8.532}, "sites": [["Sr", "2a", 0.25, 0.25, 0.1263], ["Sr", "4e", 0.25, 0.5835, 0.6215], ["Sr", "4e", 0.25, 0.5862, 0.1285], ["Ca", "2a", 0.25, 0.25, 0.6242]], "relaxed_in": "r²SCAN", "starting_structure": "a calculated one from the Alexandria database"}, "ground_state": {"method": "r²SCAN", "program": "dft", "energy_above_hull_meV_per_atom": 16, "magnetic_order": "ferromagnetic", "kind_of_order_is_decided_in_this_method": false}, "notes_on_the_results": {"notes": ["The plasma frequency is 3.10 eV along a, 3.02 along b and 2.91 along c, with a root mean square of 3.01.", "The resistivity times λ is 26.5 × 10⁻¹⁶ Ω m² along a, 26.9 along b and 29.7 along c, with a harmonic mean of 27.6.", "The mean plasma frequency is 2.28 eV for the majority spin and 1.96 eV for the minority spin, which add in squares. In these sums the two spins have 0.33 and 0.55 states per eV and atom, with root-mean-square velocities of 5.77 and 3.84 × 10⁵ m/s. With one relaxation time, the current's spin polarisation is 15%, in favour of the majority spin.", "The remaining notes are on the crystal's structure and ground state.", "The magnetic order is undecided, since the lowest states are too close to rank with confidence. DFT often gives a metal weak moments that the real one lacks, so this one's may not be real."]}, "run_times": {"this_property": ["r²SCAN single point with band energies, 10 runs (12 atoms, 140 k-points, spin-polarised): from 60 s (bands at 30 k-points) to 2.6 min (bands at 320 k-points) on 16 vCPUs (AMD EPYC), summing to 18 min.", "BoltzTraP2, band interpolation and Boltzmann transport, 5 runs (12 atoms): from 4 s (28 bands, 30 irreducible k-points) to 13 s (30 bands, 1,016 irreducible k-points) on 4 vCPUs (AMD EPYC), summing to 30 s.", "Together these used 4.8 vCPU-hours."]}}